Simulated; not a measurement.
{"formula": "Cs2PtBr4Cl2", "space_group": "I4/mmm", "property": "band gap", "method": {"name": "HSE06, without phonons or spin–orbit coupling, but for the values that name the coupling", "program": "dft", "known_error": "We have no test on such crystals, and in our tests on nine compounds of Pd, Pt or Ir without moments, none an oxide, fluoride or chloride, HSE06 missed the measured gap by 0.3 eV on average, either way."}, "notes": ["The change that spin–orbit coupling makes to the gap is from HSE06 made self-consistent with it.", "Coordinates of k are in the reciprocal axes of the conventional cell."], "values": {"band_gap_eV": 2.18, "gap_type": "indirect", "valence_top_at": "Γ", "conduction_bottom_at": "zone-boundary point k = (0.5, 0.5, 0)", "least_direct_gap_eV": 2.38, "least_direct_gap_at": "zone-boundary point k = (0, 0, 1)", "band_gap_with_spin_orbit_eV": 2.18, "least_direct_gap_with_spin_orbit_eV": 2.42}, "structure": {"cell": {"a": 7.323, "c": 10.646}, "sites": [["Cs", "4d", 0, 0.5, 0.25], ["Pt", "2a", 0, 0, 0], ["Br", "8h", 0.2402, 0.2402, 0], ["Cl", "4e", 0, 0, 0.2201]], "relaxed_in": "r²SCAN+rVV10", "starting_structure": "a calculated one from the Alexandria database"}, "ground_state": {"method": "r²SCAN+rVV10", "program": "dft", "energy_above_hull_meV_per_atom": 4, "band_gap_eV": 1.37, "band_gap_with_spin_orbit_eV": 1.37, "magnetic_order": "none"}, "run_times": {"this_property": ["HSE06 single point with band energies (9 atoms, 75 k-points, bands at 6 k-points): 25 s on 16 vCPUs (Intel Xeon).", "HSE06 single point (9 atoms, 16 k-points): 7 s on 16 vCPUs (AMD EPYC).", "HSE06+SOC single point (9 atoms, 16 k-points): 32 s on 16 vCPUs (AMD EPYC).", "Together these used 17 vCPU-minutes."]}}